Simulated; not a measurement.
{"material": "CoSi₂ on GaAs(110)", "family": "semiconductors under one contact", "design": {"semiconductor": "GaAs", "face": "(110)", "contact": "CoSi2"}, "name": "CoSi₂ on GaAs(110)", "semiconductor": "GaAs", "semiconductor_face": "(110)", "contact": "CoSi2", "contact_structure": "fluorite type", "contact_space_group": "Fm-3m", "spin": "none, so any magnetic order is left out", "terminating_element": null, "segregated_element": null, "method": "Periodic cells of alternating semiconductor and contact, each with two interfaces and its own orientation of the contact, which takes the strain. The learned potential PET-MAD chose each cell's endings and arrangement. Our DFT code then relaxed all but the semiconductor's middle in r²SCAN (PAW, 480 eV). A barrier joins r²SCAN's Fermi level to the bulk's HSE06 band edges through the electrostatic potential in that middle, with spin–orbit coupling in the valence edge. It and the interface energy are means of the cell's two interfaces. The interface energy is against the bulk semiconductor and the strained contact, whose strain energy is the learned potential's, at the chemical potentials given, which are in the middle of any range that is left free, and against the pure element for any added atoms. That with no reservoir has each cell at the potentials that favour it least, of those that the two crystals allow. A relaxation has settled once its forces are under 0.12 eV/Å and the next step promises under 0.03 eV, or once they are under 0.35 eV/Å and two steps have gained under 0.03 eV.", "check_against_measurements": {"summary": "The calculated electron barriers were compared with 84 published values, for cleanly laid metals and a few silicides on 16 semiconductors, and their difference between two semiconductors under one contact was 0.42 eV off (root mean square), or 0.38 eV without two partly finished cases. Diamond, SiC, GaN and ZnO were then set aside, as their barriers had been 0.6 to 1.2 eV off in separate checks of changing the contact, and on the other eleven it was 0.30 eV off, against 0.58 eV for predicting none, with barriers that were 0.16 eV too low on average, and nearly 0.4 eV on ZnS, ZnTe and CdTe. The difference between two contacts on one III–V crystal was worse than predicting none, and so was that between two nitrides or other such compounds on Si or Ge. On Ge, counting a later comparison, six of the seven contacts that were calculated under 0.35 eV measure 0.49 to 0.60. The ordered alloys, InAs, GaSb, AlSb, AlP, BP, BAs, BeTe, CdSe, the polar faces of CdS, compound contacts on any of these but Si and Ge, hole barriers, interface energies and the effect of changing the face are unchecked.", "properties": {"electron barrier": {"bar": "missed, with an error in a change of 0.42 eV, against a bar of 0.40 and 1.50 for predicting no change, once two partly finished cases are counted", "least_change_taken_as_resolved": "0.45 eV"}}, "failed": {"a barrier's change between two contacts on one III–V crystal": "an error in a change of 0.22 eV, against a bar of 0.40 and 0.17 for predicting no change", "a barrier's change between two nitrides or other such compounds on Si or Ge": "an error in a change of 0.36 eV, against a bar of 0.40 and 0.26 for predicting no change"}}, "notes": ["arsenic's chemical potential is against its layers as r²SCAN relaxed them, which lie much further apart than in grey arsenic", "every interface is clean and at 0 K; the search lets the outer 3 to 4 Å of each crystal mix, which for a reactive metal can take up most or all of the contact, as that may be only 11 Å thick", "the search is short and can miss the lowest arrangement, and the barriers have no image lowering or band bending", "the k-mesh is shifted to leave out the zone's centre, so states at a band's very edge aren't sampled; a negative barrier means that the Fermi level lies in the band, and its size is rough", "VASP supplied the band edges' small steps from the k-mesh to the true extrema, and the spin–orbit shift"], "electron_barrier_eV": 0.63, "hole_barrier_eV": 0.6, "hse06_band_gap_eV": 1.23, "interface_energy_J_per_m2": 1.46, "interface_energy_with_no_reservoir_J_per_m2": 1.71, "values_are": "means over the cells", "cells_without_a_result": 0, "barrier_standard_error_eV": 0.07, "barrier_standard_error_is": "from the 0.14 eV by which such a contact's cells usually scatter", "chemical_potentials_against_the_elements_eV": {"Ga": -0.45, "As": -0.45, "Co": -0.62, "Si": -0.31}, "cells": [{"contact_face": "(100)", "contact_strains_percent": [6.7, 0.6], "area_angstrom2": 91.0, "formula": "As52Co38Ga53Si60", "electron_barrier_eV": 0.69, "hole_barrier_eV": 0.53, "interface_energy_J_per_m2": 1.71, "rough_electron_barriers_at_the_semiconductors_upper_and_lower_faces_from_the_field_in_its_middle_eV": [0.64, 0.74], "k_mesh": [6, 2, 1], "largest_force_eV_per_angstrom": 0.03, "relaxation_settled": true, "thickest_mixed_layer_angstrom": 0.0, "contact_atoms": 98, "contact_atoms_over_3.6_angstrom_from_the_semiconductors": 60, "structure_from_the_learned_potential": {"lattice_angstrom": [[0.0, 5.671, 0.0], [-16.039, 0.0, 0.0], [-1.029, 0.056, 40.081]], "species": ["Co", "Co", "Co", "Co", "Co", "Co", "Si", "Si", "Si", "Si", "Si", "Si", "Si", "Si", "Si", "Si", "Si", "Si", "Co", "Co", "Co", "Co", "Co", "Co", "Co", "Ga", "Ga", "Ga", "As", "As", "Ga", "As", "As", "As", "As", "Ga", "As", "As", "Ga", "Ga", "Ga", "Ga", "Ga", "Ga", "Ga", "As", "As", "As", "As", "Ga", "As", "Ga", "As", "Ga", "As", "Ga", "As", "Ga", "As", "Ga", "As", "Ga", "As", "Ga", "As", "Ga", "As", "Ga", "As", "Ga", "As", "Ga", "As", "Ga", "As", "Ga", "As", "Ga", "As", "Ga", "As", "Ga", "As", "Ga", "As", "Ga", "As", "Ga", "As", "Ga", "As", "Ga", "As", "Ga", "As", "Ga", "As", "Ga", "As", "Ga", "As", "Ga", "As", "Ga", "As", "As", "As", "As", "As", "Ga", "Ga", "Ga", "Ga", "Ga", "Ga", "Ga", "As", "Ga", "As", "As", "As", "As", "Ga", "As", "As", "As", "Ga", "Ga", "Ga", "Ga", "Co", "Co", "Co", "Co", "Co", "Co", "Co", "Si", "Si", "Si", "Si", "Si", "Si", "Si", "Si", "Si", "Si", "Si", "Si", "Co", "Co", "Co", "Co", "Co", "Co", "Si", "Si", "Si", "Si", "Si", "Si", "Si", "Si", "Si", "Si", "Si", "Si", "Co", "Co", "Co", "Co", "Co", "Co", "Si", "Si", "Si", "Si", "Si", "Si", "Si", "Si", "Si", "Si", "Si", "Si", "Co", "Co", "Co", "Co", "Co", "Co", "Si", "Si", "Si", "Si", "Si", "Si", "Si", "Si", "Si", "Si", "Si", "Si"], "cartesian_positions_angstrom": [[-0.843, 0.573, -16.222], [-11.521, 0.574, -16.18], [-8.886, 3.428, -16.119], [-3.552, 3.4, -16.16], [-6.238, 0.58, -16.134], [-14.148, 3.418, -16.166], [-15.504, 4.806, -14.983], [-12.922, 4.972, -14.912], [-7.537, 4.829, -14.864], [-15.505, 2.022, -14.918], [-10.247, 4.828, -14.859], [-4.89, 4.832, -14.866], [-2.216, 2.05, -14.889], [-12.888, 1.892, -14.868], [-4.884, 1.964, -14.835], [-2.198, 4.712, -14.855], [-10.228, 1.99, -14.807], [-7.561, 2.008, -14.797], [-11.704, 3.447, -13.722], [-0.857, 0.536, -13.726], [-8.883, 0.497, -13.626], [-3.505, 0.511, -13.627], [-0.689, 3.391, -13.612], [-6.185, 3.471, -13.573], [-14.31, 0.581, -13.597], [-9.926, 2.831, -12.254], [-4.968, 1.904, -12.253], [-14.215, 2.588, -12.249], [-7.978, 4.42, -12.266], [-12.851, 4.797, -12.27], [-2.288, 2.209, -12.21], [-4.151, 4.383, -12.184], [-15.735, 4.919, -12.148], [-10.015, 1.428, -10.188], [-5.935, 1.371, -10.039], [-7.964, 5.668, -10.134], [-2.068, 1.306, -9.946], [-14.075, 1.624, -9.948], [-12.128, 5.811, -10.052], [-4.069, 5.488, -9.931], [-15.993, 5.793, -9.84], [-10.012, 2.81, -8.091], [-6.037, 2.82, -8.038], [-2.011, 2.794, -8.016], [-14.0, 2.934, -7.936], [-8.023, 4.265, -8.077], [-11.992, 4.307, -8.075], [-0.011, 4.238, -7.982], [-4.013, 4.159, -7.936], [-12.029, 0.0, -6.015], [-14.034, 1.418, -6.015], [-8.019, 0.0, -6.015], [-10.024, 1.418, -6.015], [-4.01, 0.0, -6.015], [-6.015, 1.418, -6.015], [0.0, 0.0, -6.015], [-2.005, 1.418, -6.015], [-10.024, 2.835, -4.01], [-12.029, 4.253, -4.01], [-6.015, 2.835, -4.01], [-8.019, 4.253, -4.01], [-2.005, 2.835, -4.01], [-4.01, 4.253, -4.01], [-14.034, 2.835, -4.01], [0.0, 4.253, -4.01], [-8.019, 0.0, -2.005], [-10.024, 1.418, -2.005], [-4.01, 0.0, -2.005], [-6.015, 1.418, -2.005], [0.0, 0.0, -2.005], [-2.005, 1.418, -2.005], [-12.029, 0.0, -2.005], [-14.034, 1.418, -2.005], [-6.015, 2.835, 0.0], [-8.019, 4.253, 0.0], [-2.005, 2.835, 0.0], [-4.01, 4.253, 0.0], [-14.034, 2.835, 0.0], [0.0, 4.253, 0.0], [-10.024, 2.835, 0.0], [-12.029, 4.253, 0.0], [-4.01, 0.0, 2.005], [-6.015, 1.418, 2.005], [0.0, 0.0, 2.005], [-2.005, 1.418, 2.005], [-12.029, 0.0, 2.005], [-14.034, 1.418, 2.005], [-8.019, 0.0, 2.005], [-10.024, 1.418, 2.005], [-2.005, 2.835, 4.01], [-4.01, 4.253, 4.01], [-14.034, 2.835, 4.01], [0.0, 4.253, 4.01], [-10.024, 2.835, 4.01], [-12.029, 4.253, 4.01], [-6.015, 2.835, 4.01], [-8.019, 4.253, 4.01], [0.0, 0.0, 6.015], [-2.005, 1.418, 6.015], [-12.029, 0.0, 6.015], [-14.034, 1.418, 6.015], [-8.019, 0.0, 6.015], [-10.024, 1.418, 6.015], [-4.01, 0.0, 6.015], [-6.015, 1.418, 6.015], [-12.013, 4.205, 7.998], [-0.015, 4.263, 8.018], [-8.008, 4.223, 8.016], [-4.046, 4.271, 8.044], [-2.04, 2.918, 7.944], [-14.042, 2.827, 8.02], [-10.002, 2.833, 8.021], [-6.01, 2.781, 8.068], [-0.1, 5.775, 9.943], [-3.914, 5.754, 9.999], [-11.946, 5.554, 10.015], [-14.005, 1.299, 9.935], [-8.053, 5.582, 10.043], [-2.029, 1.631, 9.985], [-6.017, 1.358, 10.097], [-10.034, 1.474, 10.101], [-0.393, 4.89, 12.232], [-14.073, 2.038, 12.246], [-8.023, 4.491, 12.267], [-3.205, 4.854, 12.292], [-11.733, 4.634, 12.314], [-6.111, 2.557, 12.287], [-2.698, 2.312, 12.3], [-11.438, 2.148, 12.353], [-8.724, 1.962, 12.361], [-9.94, 3.595, 13.628], [-1.821, 0.571, 13.68], [-15.349, 3.464, 13.72], [-4.393, 3.421, 13.707], [-12.649, 0.609, 13.729], [-7.305, 0.604, 13.703], [-15.292, 0.59, 13.798], [-5.89, 2.033, 14.893], [-5.876, 4.859, 14.901], [-11.242, 2.05, 14.944], [-0.617, 2.086, 14.955], [-13.905, 4.787, 14.956], [-3.215, 1.934, 14.949], [-8.575, 2.104, 14.948], [-3.227, 4.967, 14.974], [-11.243, 4.944, 14.986], [-13.902, 2.129, 14.999], [-8.584, 4.876, 14.986], [-0.6, 4.823, 15.074], [-1.961, 3.452, 16.245], [-9.878, 0.671, 16.242], [-7.221, 3.468, 16.232], [-12.551, 3.479, 16.277], [-4.584, 0.622, 16.25], [-15.276, 0.631, 16.294], [-13.921, 4.902, 17.529], [-11.229, 2.047, 17.536], [-3.254, 4.901, 17.541], [-0.57, 2.054, 17.527], [-8.565, 4.877, 17.524], [-5.908, 2.053, 17.507], [-0.57, 4.876, 17.553], [-13.921, 2.044, 17.535], [-5.908, 4.879, 17.507], [-3.254, 2.019, 17.531], [-11.221, 4.922, 17.536], [-8.558, 2.085, 17.526], [-1.907, 0.627, 18.809], [-15.267, 3.467, 18.801], [-7.244, 0.63, 18.802], [-4.572, 3.461, 18.802], [-12.572, 0.636, 18.816], [-9.91, 3.478, 18.818], [-13.913, 2.07, 20.079], [-11.235, 4.903, 20.099], [-3.236, 2.053, 20.086], [-0.554, 4.892, 20.08], [-8.571, 2.051, 20.095], [-5.907, 4.881, 20.08], [-0.555, 2.046, 20.076], [-13.912, 4.874, 20.073], [-5.905, 2.05, 20.082], [-3.236, 4.877, 20.09], [-11.234, 2.049, 20.097], [-8.569, 4.897, 20.095], [-1.886, 3.464, 21.358], [-15.244, 0.634, 21.348], [-7.236, 3.463, 21.373], [-4.579, 0.623, 21.365], [-12.575, 3.468, 21.365], [-9.897, 0.638, 21.39], [-13.888, 4.919, 22.61], [-11.225, 2.082, 22.665], [-3.226, 4.881, 22.643], [-0.536, 2.062, 22.624], [-8.576, 4.869, 22.657], [-5.915, 2.029, 22.655], [-0.538, 4.876, 22.607], [-13.894, 2.027, 22.629], [-5.914, 4.902, 22.653], [-3.225, 2.044, 22.632], [-11.227, 4.868, 22.652], [-8.576, 2.077, 22.682]]}, "structure_relaxed_in_r2scan": {"lattice_angstrom": [[0.0, 5.671, 0.0], [-16.039, 0.0, 0.0], [-1.096, 0.072, 40.056]], "species": ["Co", "Co", "Co", "Co", "Co", "Co", "Si", "Si", "Si", "Si", "Si", "Si", "Si", "Si", "Si", "Si", "Si", "Si", "Co", "Co", "Co", "Co", "Co", "Co", "Co", "Ga", "Ga", "Ga", "As", "As", "Ga", "As", "As", "As", "As", "Ga", "As", "As", "Ga", "Ga", "Ga", "Ga", "Ga", "Ga", "Ga", "As", "As", "As", "As", "Ga", "As", "Ga", "As", "Ga", "As", "Ga", "As", "Ga", "As", "Ga", "As", "Ga", "As", "Ga", "As", "Ga", "As", "Ga", "As", "Ga", "As", "Ga", "As", "Ga", "As", "Ga", "As", "Ga", "As", "Ga", "As", "Ga", "As", "Ga", "As", "Ga", "As", "Ga", "As", "Ga", "As", "Ga", "As", "Ga", "As", "Ga", "As", "Ga", "As", "Ga", "As", "Ga", "As", "Ga", "As", "As", "As", "As", "As", "Ga", "Ga", "Ga", "Ga", "Ga", "Ga", "Ga", "As", "Ga", "As", "As", "As", "As", "Ga", "As", "As", "As", "Ga", "Ga", "Ga", "Ga", "Co", "Co", "Co", "Co", "Co", "Co", "Co", "Si", "Si", "Si", "Si", "Si", "Si", "Si", "Si", "Si", "Si", "Si", "Si", "Co", "Co", "Co", "Co", "Co", "Co", "Si", "Si", "Si", "Si", "Si", "Si", "Si", "Si", "Si", "Si", "Si", "Si", "Co", "Co", "Co", "Co", "Co", "Co", "Si", "Si", "Si", "Si", "Si", "Si", "Si", "Si", "Si", "Si", "Si", "Si", "Co", "Co", "Co", "Co", "Co", "Co", "Si", "Si", "Si", "Si", "Si", "Si", "Si", "Si", "Si", "Si", "Si", "Si"], "cartesian_positions_angstrom": [[-0.842, 0.528, -16.178], [-11.515, 0.519, -16.138], [-8.882, 3.382, -16.091], [-3.552, 3.376, -16.142], [-6.22, 0.552, -16.083], [-14.135, 3.357, -16.116], [-15.501, 4.784, -14.942], [-12.921, 4.923, -14.87], [-7.555, 4.802, -14.832], [-15.497, 1.936, -14.89], [-10.257, 4.759, -14.813], [-4.87, 4.796, -14.851], [-2.225, 2.017, -14.866], [-12.892, 1.811, -14.836], [-4.892, 1.973, -14.805], [-2.192, 4.682, -14.83], [-10.229, 1.964, -14.775], [-7.533, 1.996, -14.749], [-11.75, 3.378, -13.688], [-0.887, 0.528, -13.699], [-8.874, 0.47, -13.586], [-3.52, 0.498, -13.601], [-0.698, 3.327, -13.619], [-6.177, 3.493, -13.531], [-14.31, 0.514, -13.56], [-9.929, 2.776, -12.283], [-4.952, 1.902, -12.22], [-14.115, 2.527, -12.259], [-7.989, 4.36, -12.247], [-12.836, 4.784, -12.233], [-2.279, 2.193, -12.196], [-4.197, 4.397, -12.165], [-15.735, 4.836, -12.148], [-10.028, 1.432, -10.162], [-5.963, 1.368, -10.023], [-7.989, 5.654, -10.14], [-2.063, 1.302, -9.929], [-14.08, 1.608, -9.935], [-12.138, 5.804, -10.029], [-4.075, 5.501, -9.919], [-15.985, 5.762, -9.876], [-10.016, 2.816, -8.078], [-6.037, 2.82, -8.036], [-2.002, 2.798, -8.01], [-14.009, 2.932, -7.936], [-8.027, 4.267, -8.073], [-11.998, 4.303, -8.06], [-0.013, 4.244, -7.983], [-4.011, 4.159, -7.933], [-12.029, 0.0, -6.015], [-14.034, 1.418, -6.015], [-8.019, 0.0, -6.015], [-10.024, 1.418, -6.015], [-4.01, 0.0, -6.015], [-6.015, 1.418, -6.015], [0.0, 0.0, -6.015], [-2.005, 1.418, -6.015], [-10.024, 2.835, -4.01], [-12.029, 4.253, -4.01], [-6.015, 2.835, -4.01], [-8.019, 4.253, -4.01], [-2.005, 2.835, -4.01], [-4.01, 4.253, -4.01], [-14.034, 2.835, -4.01], [0.0, 4.253, -4.01], [-8.019, 0.0, -2.005], [-10.024, 1.418, -2.005], [-4.01, 0.0, -2.005], [-6.015, 1.418, -2.005], [0.0, 0.0, -2.005], [-2.005, 1.418, -2.005], [-12.029, 0.0, -2.005], [-14.034, 1.418, -2.005], [-6.015, 2.835, 0.0], [-8.019, 4.253, 0.0], [-2.005, 2.835, 0.0], [-4.01, 4.253, 0.0], [-14.034, 2.835, 0.0], [0.0, 4.253, 0.0], [-10.024, 2.835, 0.0], [-12.029, 4.253, 0.0], [-4.01, 0.0, 2.005], [-6.015, 1.418, 2.005], [0.0, 0.0, 2.005], [-2.005, 1.418, 2.005], [-12.029, 0.0, 2.005], [-14.034, 1.418, 2.005], [-8.019, 0.0, 2.005], [-10.024, 1.418, 2.005], [-2.005, 2.835, 4.01], [-4.01, 4.253, 4.01], [-14.034, 2.835, 4.01], [0.0, 4.253, 4.01], [-10.024, 2.835, 4.01], [-12.029, 4.253, 4.01], [-6.015, 2.835, 4.01], [-8.019, 4.253, 4.01], [0.0, 0.0, 6.015], [-2.005, 1.418, 6.015], [-12.029, 0.0, 6.015], [-14.034, 1.418, 6.015], [-8.019, 0.0, 6.015], [-10.024, 1.418, 6.015], [-4.01, 0.0, 6.015], [-6.015, 1.418, 6.015], [-12.003, 4.212, 7.996], [0.004, 4.244, 7.995], [-7.98, 4.225, 8.003], [-4.016, 4.302, 8.061], [-2.025, 2.91, 7.947], [-14.026, 2.824, 8.016], [-9.988, 2.845, 8.017], [-5.972, 2.799, 8.061], [-0.09, 5.743, 9.908], [-3.892, 5.784, 10.048], [-11.929, 5.572, 10.01], [-14.003, 1.294, 9.925], [-8.046, 5.601, 10.016], [-1.971, 1.625, 9.974], [-6.005, 1.397, 10.099], [-10.011, 1.493, 10.096], [-0.386, 4.901, 12.221], [-14.101, 2.036, 12.235], [-8.104, 4.522, 12.244], [-3.303, 4.81, 12.309], [-11.763, 4.65, 12.308], [-6.164, 2.612, 12.303], [-2.018, 2.559, 12.317], [-11.483, 2.167, 12.347], [-8.736, 1.991, 12.343], [-9.967, 3.609, 13.634], [-1.847, 0.558, 13.635], [-15.451, 3.386, 13.706], [-4.464, 3.415, 13.753], [-12.659, 0.602, 13.719], [-7.339, 0.58, 13.677], [-15.286, 0.577, 13.802], [-5.938, 1.99, 14.897], [-5.918, 4.834, 14.913], [-11.268, 2.056, 14.945], [-0.668, 2.0, 14.979], [-13.956, 4.749, 14.933], [-3.261, 1.883, 14.92], [-8.627, 2.068, 14.95], [-3.247, 4.951, 14.954], [-11.293, 4.91, 14.987], [-13.95, 2.102, 14.988], [-8.61, 4.875, 14.977], [-0.667, 4.835, 15.04], [-2.005, 3.413, 16.224], [-9.933, 0.643, 16.225], [-7.268, 3.442, 16.22], [-12.602, 3.454, 16.267], [-4.61, 0.586, 16.242], [-15.321, 0.594, 16.273], [-13.965, 4.874, 17.518], [-11.277, 2.032, 17.531], [-3.29, 4.858, 17.538], [-0.615, 2.022, 17.526], [-8.605, 4.857, 17.517], [-5.94, 2.014, 17.501], [-0.619, 4.847, 17.536], [-13.972, 2.01, 17.521], [-5.956, 4.858, 17.502], [-3.296, 2.004, 17.523], [-11.272, 4.882, 17.527], [-8.606, 2.049, 17.52], [-1.946, 0.603, 18.815], [-15.305, 3.441, 18.799], [-7.292, 0.61, 18.799], [-4.63, 3.439, 18.805], [-12.611, 0.611, 18.804], [-9.941, 3.453, 18.817], [-13.956, 2.023, 20.078], [-11.274, 4.878, 20.094], [-3.286, 2.02, 20.083], [-0.601, 4.862, 20.081], [-8.616, 2.02, 20.098], [-5.963, 4.863, 20.082], [-0.603, 2.019, 20.081], [-13.96, 4.862, 20.074], [-5.961, 2.026, 20.083], [-3.286, 4.86, 20.088], [-11.279, 2.019, 20.101], [-8.617, 4.879, 20.1], [-1.941, 3.44, 21.358], [-15.296, 0.611, 21.349], [-7.293, 3.446, 21.376], [-4.627, 0.609, 21.363], [-12.615, 3.445, 21.354], [-9.941, 0.617, 21.399], [-13.946, 4.872, 22.617], [-11.29, 2.043, 22.672], [-3.285, 4.856, 22.647], [-0.594, 2.03, 22.632], [-8.631, 4.847, 22.67], [-5.97, 2.004, 22.661], [-0.59, 4.851, 22.621], [-13.942, 2.011, 22.633], [-5.969, 4.893, 22.655], [-3.281, 2.024, 22.641], [-11.283, 4.845, 22.658], [-8.628, 2.055, 22.688]]}}, {"contact_face": "(110)", "contact_strains_percent": [6.7, 6.7], "area_angstrom2": 45.5, "formula": "As28Co16Ga28Si32", "electron_barrier_eV": 0.62, "hole_barrier_eV": 0.61, "interface_energy_J_per_m2": 1.04, "k_mesh": [4, 4, 1], "largest_force_eV_per_angstrom": 0.07, "relaxation_settled": true, "thickest_mixed_layer_angstrom": 0.0, "contact_atoms": 48, "contact_atoms_over_3.6_angstrom_from_the_semiconductors": 32, "structure_from_the_learned_potential": {"lattice_angstrom": [[4.01, 5.671, 0.0], [-4.01, 5.671, 0.0], [0.871, 0.643, 42.137]], "species": ["Si", "Si", "Si", "Si", "Co", "Co", "Si", "Si", "Si", "Si", "Co", "Co", "Ga", "Ga", "As", "As", "Ga", "Ga", "As", "As", "As", "As", "Ga", "Ga", "Ga", "Ga", "As", "As", "Ga", "As", "Ga", "As", "Ga", "As", "Ga", "As", "Ga", "As", "Ga", "As", "Ga", "As", "Ga", "As", "Ga", "As", "Ga", "As", "Ga", "As", "Ga", "As", "Ga", "As", "Ga", "As", "As", "As", "Ga", "Ga", "Ga", "Ga", "As", "As", "As", "As", "Ga", "Ga", "Si", "Si", "Co", "Co", "Si", "Si", "Si", "Si", "Co", "Co", "Si", "Si", "Co", "Co", "Si", "Si", "Si", "Si", "Co", "Co", "Si", "Si", "Si", "Si", "Co", "Co", "Si", "Si", "Si", "Si", "Co", "Co", "Si", "Si", "Si", "Si"], "cartesian_positions_angstrom": [[-0.905, 1.764, -17.697], [-0.861, 4.786, -17.7], [-0.905, 7.435, -17.697], [3.149, 4.786, -17.7], [1.119, 6.115, -17.663], [-2.89, 6.115, -17.663], [1.11, 2.009, -16.01], [1.11, 7.68, -16.01], [-2.845, 4.531, -16.002], [1.164, 4.531, -16.002], [-0.841, 3.29, -15.905], [-0.841, 8.96, -15.905], [-0.546, 10.75, -14.239], [-0.546, 5.079, -14.239], [2.544, 7.378, -14.171], [-1.466, 7.378, -14.171], [2.042, 8.498, -12.011], [-1.968, 8.498, -12.011], [0.02, 4.254, -12.003], [0.02, 9.924, -12.004], [-2.009, 7.074, -10.025], [2.001, 7.074, -10.025], [-0.0, 5.676, -10.015], [-0.0, 11.346, -10.015], [2.008, 8.506, -8.018], [-2.002, 8.506, -8.018], [0.002, 4.249, -8.021], [0.002, 9.919, -8.021], [0.0, 0.0, -6.015], [-2.005, 7.088, -6.015], [0.0, 5.671, -6.015], [2.005, 7.088, -6.015], [2.005, 2.835, -4.01], [0.0, 9.924, -4.01], [-2.005, 2.835, -4.01], [0.0, 4.253, -4.01], [-4.01, 5.671, -2.005], [-2.005, 7.088, -2.005], [0.0, 5.671, -2.005], [2.005, 7.088, -2.005], [2.005, 2.835, 0.0], [0.0, 9.924, 0.0], [-2.005, 2.835, 0.0], [0.0, 4.253, 0.0], [0.0, 0.0, 2.005], [-2.005, 7.088, 2.005], [0.0, 5.671, 2.005], [2.005, 7.088, 2.005], [-2.005, 8.506, 4.01], [0.0, 9.924, 4.01], [-2.005, 2.835, 4.01], [0.0, 4.253, 4.01], [0.0, 0.0, 6.015], [-2.005, 7.088, 6.015], [0.0, 5.671, 6.015], [2.005, 7.088, 6.015], [-0.002, 4.243, 8.011], [-0.002, 9.913, 8.011], [2.002, 8.501, 8.029], [-2.007, 8.501, 8.029], [-0.003, 5.68, 9.99], [-0.003, 11.351, 9.99], [-2.008, 7.088, 10.049], [2.002, 7.088, 10.049], [-0.004, 4.235, 11.999], [-0.004, 9.906, 11.999], [-2.01, 8.343, 12.174], [2.0, 8.343, 12.174], [-0.009, 5.476, 14.048], [-0.009, 11.146, 14.048], [-2.012, 6.871, 14.148], [1.998, 6.871, 14.148], [-0.006, 7.945, 14.178], [-0.006, 2.274, 14.178], [-2.013, 5.197, 15.708], [1.996, 5.197, 15.708], [-0.009, 9.59, 15.761], [-0.009, 3.92, 15.761], [-2.012, 8.363, 15.809], [1.997, 8.363, 15.809], [-2.015, 6.754, 17.473], [1.995, 6.754, 17.473], [-0.008, 2.386, 17.511], [-0.008, 8.057, 17.511], [-0.009, 11.144, 17.503], [-0.009, 5.473, 17.503], [-0.011, 9.591, 19.244], [-0.011, 3.921, 19.244], [1.997, 5.208, 19.222], [-2.013, 5.208, 19.222], [-2.014, 8.306, 19.223], [1.996, 8.306, 19.223], [-2.015, 6.754, 20.943], [1.995, 6.754, 20.943], [-0.009, 2.356, 20.956], [-0.009, 8.026, 20.956], [-0.007, 11.159, 20.956], [-0.007, 5.489, 20.956], [-0.01, 9.589, 22.656], [-0.01, 3.919, 22.656], [2.001, 5.223, 22.696], [-2.009, 5.223, 22.696], [-2.017, 8.294, 22.693], [1.993, 8.294, 22.693]]}, "structure_relaxed_in_r2scan": {"lattice_angstrom": [[4.01, 5.671, 0.0], [-4.01, 5.671, 0.0], [0.853, 0.628, 42.118]], "species": ["Si", "Si", "Si", "Si", "Co", "Co", "Si", "Si", "Si", "Si", "Co", "Co", "Ga", "Ga", "As", "As", "Ga", "Ga", "As", "As", "As", "As", "Ga", "Ga", "Ga", "Ga", "As", "As", "Ga", "As", "Ga", "As", "Ga", "As", "Ga", "As", "Ga", "As", "Ga", "As", "Ga", "As", "Ga", "As", "Ga", "As", "Ga", "As", "Ga", "As", "Ga", "As", "Ga", "As", "Ga", "As", "As", "As", "Ga", "Ga", "Ga", "Ga", "As", "As", "As", "As", "Ga", "Ga", "Si", "Si", "Co", "Co", "Si", "Si", "Si", "Si", "Co", "Co", "Si", "Si", "Co", "Co", "Si", "Si", "Si", "Si", "Co", "Co", "Si", "Si", "Si", "Si", "Co", "Co", "Si", "Si", "Si", "Si", "Co", "Co", "Si", "Si", "Si", "Si"], "cartesian_positions_angstrom": [[-0.894, 1.784, -17.682], [-0.842, 4.784, -17.698], [-0.894, 7.455, -17.682], [3.168, 4.784, -17.698], [1.137, 6.122, -17.644], [-2.872, 6.122, -17.644], [1.116, 2.03, -15.996], [1.116, 7.7, -15.996], [-2.823, 4.542, -15.985], [1.187, 4.542, -15.985], [-0.814, 3.312, -15.907], [-0.814, 8.983, -15.907], [-0.583, 10.746, -14.234], [-0.583, 5.076, -14.234], [2.525, 7.38, -14.162], [-1.484, 7.38, -14.162], [2.025, 8.485, -12.004], [-1.984, 8.485, -12.004], [-0.0, 4.25, -11.995], [-0.0, 9.921, -11.995], [-2.017, 7.071, -10.012], [1.993, 7.071, -10.012], [-0.01, 5.67, -10.011], [-0.01, 11.34, -10.011], [2.007, 8.502, -8.02], [-2.003, 8.502, -8.02], [0.001, 4.252, -8.017], [0.001, 9.923, -8.017], [0.0, 0.0, -6.015], [-2.005, 7.088, -6.015], [0.0, 5.671, -6.015], [2.005, 7.088, -6.015], [2.005, 2.835, -4.01], [0.0, 9.924, -4.01], [-2.005, 2.835, -4.01], [0.0, 4.253, -4.01], [-4.01, 5.671, -2.005], [-2.005, 7.088, -2.005], [0.0, 5.671, -2.005], [2.005, 7.088, -2.005], [2.005, 2.835, 0.0], [0.0, 9.924, 0.0], [-2.005, 2.835, 0.0], [0.0, 4.253, 0.0], [0.0, 0.0, 2.005], [-2.005, 7.088, 2.005], [0.0, 5.671, 2.005], [2.005, 7.088, 2.005], [-2.005, 8.506, 4.01], [0.0, 9.924, 4.01], [-2.005, 2.835, 4.01], [0.0, 4.253, 4.01], [0.0, 0.0, 6.015], [-2.005, 7.088, 6.015], [0.0, 5.671, 6.015], [2.005, 7.088, 6.015], [-0.002, 4.257, 8.01], [-0.002, 9.928, 8.01], [2.003, 8.506, 8.024], [-2.007, 8.506, 8.024], [-0.004, 5.7, 9.985], [-0.004, 11.371, 9.985], [-2.009, 7.114, 10.043], [2.001, 7.114, 10.043], [-0.005, 4.286, 11.996], [-0.005, 9.956, 11.996], [-2.01, 8.372, 12.18], [1.999, 8.372, 12.18], [-0.008, 5.469, 14.062], [-0.008, 11.139, 14.062], [-2.013, 6.87, 14.108], [1.997, 6.87, 14.108], [-0.009, 7.925, 14.159], [-0.009, 2.254, 14.159], [-2.015, 5.202, 15.696], [1.994, 5.202, 15.696], [-0.009, 9.562, 15.745], [-0.009, 3.892, 15.745], [-2.012, 8.324, 15.828], [1.997, 8.324, 15.828], [-2.013, 6.729, 17.479], [1.997, 6.729, 17.479], [-0.008, 2.404, 17.524], [-0.008, 8.075, 17.524], [-0.008, 11.099, 17.499], [-0.008, 5.429, 17.499], [-0.01, 9.587, 19.309], [-0.01, 3.917, 19.309], [1.997, 5.19, 19.231], [-2.013, 5.19, 19.231], [-2.016, 8.29, 19.226], [1.994, 8.29, 19.226], [-2.013, 6.75, 20.93], [1.997, 6.75, 20.93], [-0.006, 2.308, 20.957], [-0.006, 7.978, 20.957], [-0.011, 11.172, 20.966], [-0.011, 5.502, 20.966], [-0.008, 9.573, 22.614], [-0.008, 3.903, 22.614], [1.997, 5.238, 22.696], [-2.012, 5.238, 22.696], [-2.018, 8.275, 22.696], [1.992, 8.275, 22.696]]}}, {"contact_face": "(100)", "contact_strains_percent": [6.7, 0.6], "area_angstrom2": 90.9, "formula": "As56Co40Ga56Si60", "electron_barrier_eV": 0.69, "hole_barrier_eV": 0.54, "interface_energy_J_per_m2": 1.79, "k_mesh": [4, 2, 1], "largest_force_eV_per_angstrom": 0.092, "relaxation_settled": true, "thickest_mixed_layer_angstrom": 0.0, "contact_atoms": 100, "contact_atoms_over_3.6_angstrom_from_the_semiconductors": 64, "structure_from_the_learned_potential": {"lattice_angstrom": [[8.019, 0.0, 0.0], [0.0, 11.341, 0.0], [-0.069, 4.623, 41.993]], "species": ["Co", "Co", "Co", "Co", "Co", "Co", "Si", "Si", "Si", "Si", "Si", "Si", "Si", "Si", "Si", "Si", "Si", "Si", "Co", "Co", "Co", "Co", "Co", "Co", "Co", "Co", "Ga", "Ga", "As", "As", "Ga", "Ga", "As", "As", "As", "As", "As", "As", "Ga", "Ga", "Ga", "Ga", "Ga", "Ga", "Ga", "Ga", "As", "As", "As", "As", "Ga", "As", "Ga", "As", "Ga", "As", "Ga", "As", "Ga", "As", "Ga", "As", "Ga", "As", "Ga", "As", "Ga", "As", "Ga", "As", "Ga", "As", "Ga", "As", "Ga", "As", "Ga", "As", "Ga", "As", "Ga", "As", "Ga", "As", "Ga", "As", "Ga", "As", "Ga", "As", "Ga", "As", "Ga", "As", "Ga", "As", "Ga", "As", "Ga", "As", "Ga", "As", "Ga", "As", "Ga", "As", "As", "As", "As", "As", "Ga", "Ga", "Ga", "Ga", "Ga", "Ga", "As", "Ga", "Ga", "As", "As", "As", "Ga", "As", "As", "As", "Ga", "As", "Ga", "Ga", "Ga", "Ga", "As", "As", "As", "Ga", "As", "Ga", "Co", "Co", "Co", "Co", "Co", "Co", "Co", "Co", "Si", "Si", "Si", "Si", "Si", "Si", "Si", "Si", "Si", "Si", "Si", "Si", "Co", "Co", "Co", "Co", "Co", "Co", "Si", "Si", "Si", "Si", "Si", "Si", "Si", "Si", "Si", "Si", "Si", "Si", "Co", "Co", "Co", "Co", "Co", "Co", "Si", "Si", "Si", "Si", "Si", "Si", "Si", "Si", "Si", "Si", "Si", "Si", "Co", "Co", "Co", "Co", "Co", "Co", "Si", "Si", "Si", "Si", "Si", "Si", "Si", "Si", "Si", "Si", "Si", "Si"], "cartesian_positions_angstrom": [[2.961, 0.817, -16.15], [6.971, 0.817, -16.15], [3.252, 8.361, -16.28], [7.262, 8.361, -16.28], [2.605, 4.643, -15.904], [6.615, 4.643, -15.904], [4.979, 0.722, -14.858], [0.969, 0.722, -14.858], [0.608, 4.374, -14.762], [4.618, 4.374, -14.761], [3.176, 10.115, -14.909], [7.186, 10.114, -14.909], [5.212, 8.324, -14.92], [1.203, 8.324, -14.92], [2.652, 2.685, -14.748], [6.662, 2.685, -14.748], [3.297, 6.6, -14.799], [7.306, 6.599, -14.799], [2.985, 0.634, -13.659], [6.995, 0.633, -13.659], [1.333, 6.291, -13.839], [5.343, 6.292, -13.838], [0.632, 2.528, -13.5], [4.642, 2.528, -13.5], [5.153, 10.165, -13.565], [1.144, 10.165, -13.565], [1.674, 8.079, -12.298], [5.685, 8.079, -12.298], [1.06, 4.561, -12.219], [5.07, 4.562, -12.219], [6.717, 2.59, -12.035], [2.707, 2.589, -12.035], [3.276, 10.22, -12.118], [7.286, 10.219, -12.118], [2.052, 7.095, -10.063], [6.062, 7.094, -10.062], [5.948, 1.45, -9.971], [1.939, 1.45, -9.971], [4.082, 5.624, -10.109], [0.072, 5.624, -10.109], [3.886, 11.355, -9.948], [7.896, 11.355, -9.947], [2.062, 8.482, -8.037], [6.072, 8.482, -8.037], [5.976, 2.861, -7.993], [1.966, 2.861, -7.993], [4.061, 9.892, -8.008], [0.051, 9.892, -8.008], [3.975, 4.268, -8.047], [7.985, 4.268, -8.047], [0.0, 0.0, -6.015], [6.015, 7.088, -6.015], [0.0, 5.671, -6.015], [6.015, 1.418, -6.015], [4.01, 0.0, -6.015], [2.005, 7.088, -6.015], [4.01, 5.671, -6.015], [2.005, 1.418, -6.015], [2.005, 2.835, -4.01], [0.0, 9.924, -4.01], [2.005, 8.506, -4.01], [0.0, 4.253, -4.01], [6.015, 2.835, -4.01], [4.01, 9.924, -4.01], [6.015, 8.506, -4.01], [4.01, 4.253, -4.01], [4.01, 5.671, -2.005], [2.005, 1.418, -2.005], [4.01, 11.341, -2.005], [2.005, 7.088, -2.005], [8.019, 5.671, -2.005], [6.015, 1.418, -2.005], [8.019, 11.341, -2.005], [6.015, 7.088, -2.005], [6.015, 8.506, 0.0], [4.01, 4.253, 0.0], [6.015, 2.835, 0.0], [4.01, 9.924, 0.0], [2.005, 8.506, 0.0], [0.0, 4.253, 0.0], [2.005, 2.835, 0.0], [0.0, 9.924, 0.0], [0.0, 0.0, 2.005], [6.015, 7.088, 2.005], [0.0, 5.671, 2.005], [6.015, 1.418, 2.005], [4.01, 0.0, 2.005], [2.005, 7.088, 2.005], [4.01, 5.671, 2.005], [2.005, 1.418, 2.005], [2.005, 2.835, 4.01], [0.0, 9.924, 4.01], [2.005, 8.506, 4.01], [0.0, 4.253, 4.01], [6.015, 2.835, 4.01], [4.01, 9.924, 4.01], [6.015, 8.506, 4.01], [4.01, 4.253, 4.01], [4.01, 5.671, 6.015], [2.005, 1.418, 6.015], [4.01, 0.0, 6.015], [2.005, 7.088, 6.015], [0.0, 5.671, 6.015], [6.015, 1.418, 6.015], [0.0, 0.0, 6.015], [6.015, 7.088, 6.015], [0.011, 4.219, 7.995], [4.006, 4.241, 8.012], [8.012, 9.944, 8.036], [4.0, 9.944, 8.041], [6.002, 8.529, 8.005], [1.992, 8.523, 8.018], [6.014, 2.825, 8.028], [2.02, 2.809, 8.033], [7.99, 5.647, 9.966], [3.955, 5.676, 9.995], [5.995, 7.031, 9.944], [0.038, 11.341, 10.067], [4.062, 11.341, 10.078], [1.955, 7.087, 10.013], [6.05, 1.424, 10.064], [2.042, 1.413, 10.079], [6.122, 8.405, 11.924], [4.103, 9.822, 12.024], [7.914, 4.35, 12.024], [3.915, 4.346, 12.04], [1.84, 2.913, 12.014], [0.022, 9.939, 12.087], [2.062, 8.479, 12.03], [5.854, 2.892, 12.022], [4.571, 5.544, 14.132], [0.552, 5.526, 14.133], [5.066, 1.718, 14.146], [1.062, 1.824, 14.195], [6.544, 7.367, 14.202], [7.324, 11.055, 14.235], [2.557, 7.352, 14.232], [4.55, 10.402, 14.387], [6.981, 1.792, 15.563], [2.939, 1.71, 15.603], [6.622, 5.441, 15.633], [2.617, 5.417, 15.634], [6.558, 9.275, 15.637], [2.689, 9.214, 15.681], [4.819, 3.516, 15.714], [0.797, 3.575, 15.735], [0.619, 9.263, 16.768], [4.625, 5.521, 16.872], [4.644, 9.245, 16.867], [0.606, 5.552, 16.88], [2.818, 11.154, 16.88], [6.857, 11.2, 16.885], [6.696, 7.36, 16.908], [4.942, 1.616, 16.927], [0.938, 1.622, 16.918], [2.694, 7.327, 16.921], [2.806, 3.557, 16.931], [6.806, 3.603, 16.944], [4.698, 7.356, 18.16], [0.703, 7.381, 18.148], [0.815, 11.136, 18.174], [4.846, 11.133, 18.183], [4.797, 3.576, 18.229], [0.788, 3.586, 18.23], [2.706, 7.373, 19.452], [2.79, 3.58, 19.457], [2.821, 11.137, 19.423], [6.724, 7.376, 19.444], [6.803, 3.581, 19.46], [6.837, 11.14, 19.434], [0.726, 9.254, 19.483], [0.752, 5.492, 19.498], [0.802, 1.685, 19.507], [4.737, 9.245, 19.5], [4.761, 5.473, 19.505], [4.814, 1.683, 19.514], [6.759, 5.496, 20.76], [6.817, 1.669, 20.766], [6.733, 9.257, 20.764], [2.748, 5.492, 20.763], [2.807, 1.664, 20.76], [2.726, 9.259, 20.761], [0.745, 5.541, 22.011], [0.803, 1.662, 22.006], [0.729, 9.264, 22.026], [4.757, 5.538, 22.013], [4.809, 1.659, 22.008], [4.738, 9.263, 22.032], [6.731, 7.381, 22.089], [6.96, 3.585, 22.018], [6.733, 11.127, 22.078], [2.721, 7.381, 22.089], [2.951, 3.578, 22.016], [2.723, 11.127, 22.077], [4.969, 3.6, 23.251], [4.679, 11.143, 23.402], [4.704, 7.395, 23.381], [0.96, 3.603, 23.25], [0.669, 11.144, 23.4], [0.695, 7.398, 23.379], [6.967, 3.614, 24.499], [6.689, 11.024, 24.602], [6.716, 7.384, 24.631], [2.956, 3.614, 24.499], [2.679, 11.024, 24.602], [2.705, 7.385, 24.631], [4.899, 5.449, 24.612], [5.156, 1.754, 24.555], [4.633, 9.238, 24.695], [0.889, 5.452, 24.611], [1.145, 1.756, 24.554], [0.624, 9.24, 24.693]]}, "structure_relaxed_in_r2scan": {"lattice_angstrom": [[8.019, 0.0, 0.0], [0.0, 11.341, 0.0], [-0.088, 4.601, 42.01]], "species": ["Co", "Co", "Co", "Co", "Co", "Co", "Si", "Si", "Si", "Si", "Si", "Si", "Si", "Si", "Si", "Si", "Si", "Si", "Co", "Co", "Co", "Co", "Co", "Co", "Co", "Co", "Ga", "Ga", "As", "As", "Ga", "Ga", "As", "As", "As", "As", "As", "As", "Ga", "Ga", "Ga", "Ga", "Ga", "Ga", "Ga", "Ga", "As", "As", "As", "As", "Ga", "As", "Ga", "As", "Ga", "As", "Ga", "As", "Ga", "As", "Ga", "As", "Ga", "As", "Ga", "As", "Ga", "As", "Ga", "As", "Ga", "As", "Ga", "As", "Ga", "As", "Ga", "As", "Ga", "As", "Ga", "As", "Ga", "As", "Ga", "As", "Ga", "As", "Ga", "As", "Ga", "As", "Ga", "As", "Ga", "As", "Ga", "As", "Ga", "As", "Ga", "As", "Ga", "As", "Ga", "As", "As", "As", "As", "As", "Ga", "Ga", "Ga", "Ga", "Ga", "Ga", "As", "Ga", "Ga", "As", "As", "As", "Ga", "As", "As", "As", "Ga", "As", "Ga", "Ga", "Ga", "Ga", "As", "As", "As", "Ga", "As", "Ga", "Co", "Co", "Co", "Co", "Co", "Co", "Co", "Co", "Si", "Si", "Si", "Si", "Si", "Si", "Si", "Si", "Si", "Si", "Si", "Si", "Co", "Co", "Co", "Co", "Co", "Co", "Si", "Si", "Si", "Si", "Si", "Si", "Si", "Si", "Si", "Si", "Si", "Si", "Co", "Co", "Co", "Co", "Co", "Co", "Si", "Si", "Si", "Si", "Si", "Si", "Si", "Si", "Si", "Si", "Si", "Si", "Co", "Co", "Co", "Co", "Co", "Co", "Si", "Si", "Si", "Si", "Si", "Si", "Si", "Si", "Si", "Si", "Si", "Si"], "cartesian_positions_angstrom": [[2.931, 0.811, -16.121], [6.939, 0.806, -16.119], [3.217, 8.342, -16.254], [7.226, 8.34, -16.255], [2.624, 4.643, -15.931], [6.635, 4.643, -15.931], [4.949, 0.725, -14.856], [0.938, 0.727, -14.857], [0.63, 4.371, -14.789], [4.639, 4.372, -14.789], [3.16, 10.125, -14.914], [7.169, 10.124, -14.914], [5.192, 8.323, -14.92], [1.182, 8.323, -14.92], [2.657, 2.68, -14.772], [6.668, 2.679, -14.773], [3.299, 6.581, -14.806], [7.309, 6.581, -14.805], [2.944, 0.636, -13.632], [6.953, 0.637, -13.631], [1.333, 6.297, -13.836], [5.342, 6.298, -13.836], [0.614, 2.53, -13.529], [4.622, 2.53, -13.531], [5.136, 10.185, -13.564], [1.124, 10.186, -13.566], [1.709, 8.076, -12.301], [5.719, 8.075, -12.3], [1.046, 4.553, -12.209], [5.056, 4.552, -12.21], [6.708, 2.614, -12.038], [2.698, 2.612, -12.039], [3.27, 10.193, -12.116], [7.279, 10.194, -12.116], [2.053, 7.096, -10.05], [6.063, 7.096, -10.05], [5.953, 1.451, -9.978], [1.944, 1.451, -9.977], [4.082, 5.619, -10.112], [0.073, 5.618, -10.111], [3.902, 11.349, -9.961], [7.912, 11.35, -9.961], [2.053, 8.491, -8.03], [6.063, 8.491, -8.03], [5.98, 2.862, -7.992], [1.971, 2.862, -7.992], [4.053, 9.898, -8.005], [0.044, 9.898, -8.005], [3.98, 4.271, -8.042], [7.99, 4.27, -8.042], [0.0, 0.0, -6.015], [6.015, 7.088, -6.015], [0.0, 5.671, -6.015], [6.015, 1.418, -6.015], [4.01, 0.0, -6.015], [2.005, 7.088, -6.015], [4.01, 5.671, -6.015], [2.005, 1.418, -6.015], [2.005, 2.835, -4.01], [0.0, 9.924, -4.01], [2.005, 8.506, -4.01], [0.0, 4.253, -4.01], [6.015, 2.835, -4.01], [4.01, 9.924, -4.01], [6.015, 8.506, -4.01], [4.01, 4.253, -4.01], [4.01, 5.671, -2.005], [2.005, 1.418, -2.005], [4.01, 11.341, -2.005], [2.005, 7.088, -2.005], [8.019, 5.671, -2.005], [6.015, 1.418, -2.005], [8.019, 11.341, -2.005], [6.015, 7.088, -2.005], [6.015, 8.506, 0.0], [4.01, 4.253, 0.0], [6.015, 2.835, 0.0], [4.01, 9.924, 0.0], [2.005, 8.506, 0.0], [0.0, 4.253, 0.0], [2.005, 2.835, 0.0], [0.0, 9.924, 0.0], [0.0, 0.0, 2.005], [6.015, 7.088, 2.005], [0.0, 5.671, 2.005], [6.015, 1.418, 2.005], [4.01, 0.0, 2.005], [2.005, 7.088, 2.005], [4.01, 5.671, 2.005], [2.005, 1.418, 2.005], [2.005, 2.835, 4.01], [0.0, 9.924, 4.01], [2.005, 8.506, 4.01], [0.0, 4.253, 4.01], [6.015, 2.835, 4.01], [4.01, 9.924, 4.01], [6.015, 8.506, 4.01], [4.01, 4.253, 4.01], [4.01, 5.671, 6.015], [2.005, 1.418, 6.015], [4.01, 0.0, 6.015], [2.005, 7.088, 6.015], [0.0, 5.671, 6.015], [6.015, 1.418, 6.015], [0.0, 0.0, 6.015], [6.015, 7.088, 6.015], [0.013, 4.222, 7.992], [4.008, 4.244, 8.008], [8.012, 9.944, 8.029], [4.004, 9.945, 8.04], [6.003, 8.529, 8.004], [1.993, 8.527, 8.014], [6.017, 2.829, 8.026], [2.022, 2.814, 8.029], [7.995, 5.649, 9.966], [3.956, 5.679, 9.992], [5.996, 7.038, 9.946], [0.037, 11.349, 10.053], [4.066, 11.346, 10.078], [1.955, 7.094, 10.003], [6.052, 1.434, 10.058], [2.044, 1.416, 10.064], [6.11, 8.42, 11.93], [4.091, 9.84, 12.024], [7.927, 4.352, 12.03], [3.922, 4.348, 12.038], [1.867, 2.903, 12.015], [0.023, 9.947, 12.06], [2.054, 8.487, 12.027], [5.875, 2.889, 12.041], [4.562, 5.572, 14.131], [0.545, 5.549, 14.135], [5.052, 1.705, 14.151], [1.058, 1.802, 14.185], [6.536, 7.366, 14.194], [7.38, 11.006, 14.249], [2.539, 7.338, 14.21], [4.505, 10.37, 14.422], [6.97, 1.794, 15.547], [2.934, 1.721, 15.589], [6.622, 5.46, 15.67], [2.622, 5.413, 15.67], [6.538, 9.288, 15.639], [2.657, 9.193, 15.686], [4.797, 3.529, 15.678], [0.785, 3.571, 15.702], [0.584, 9.281, 16.761], [4.635, 5.516, 16.895], [4.62, 9.263, 16.879], [0.606, 5.542, 16.902], [2.801, 11.15, 16.878], [6.827, 11.2, 16.903], [6.737, 7.378, 16.923], [4.953, 1.624, 16.91], [0.929, 1.624, 16.907], [2.73, 7.316, 16.941], [2.804, 3.557, 16.927], [6.804, 3.608, 16.93], [4.739, 7.377, 18.163], [0.746, 7.41, 18.14], [0.778, 11.134, 18.165], [4.813, 11.144, 18.174], [4.807, 3.572, 18.195], [0.801, 3.583, 18.198], [2.739, 7.405, 19.438], [2.797, 3.586, 19.447], [2.782, 11.146, 19.418], [6.76, 7.4, 19.427], [6.813, 3.58, 19.451], [6.801, 11.138, 19.438], [0.741, 9.272, 19.492], [0.794, 5.49, 19.487], [0.796, 1.691, 19.51], [4.764, 9.27, 19.505], [4.813, 5.466, 19.494], [4.804, 1.696, 19.514], [6.828, 5.51, 20.726], [6.803, 1.679, 20.77], [6.765, 9.266, 20.776], [2.815, 5.511, 20.726], [2.793, 1.68, 20.765], [2.758, 9.275, 20.765], [0.818, 5.503, 22.006], [0.783, 1.666, 22.011], [0.758, 9.255, 22.033], [4.829, 5.502, 22.009], [4.792, 1.662, 22.013], [4.766, 9.253, 22.039], [6.755, 7.374, 22.087], [6.898, 3.619, 22.022], [6.713, 11.136, 22.094], [2.745, 7.378, 22.084], [2.889, 3.614, 22.023], [2.704, 11.138, 22.09], [4.917, 3.588, 23.286], [4.667, 11.125, 23.412], [4.748, 7.377, 23.371], [0.91, 3.592, 23.286], [0.66, 11.128, 23.411], [0.741, 7.379, 23.367], [6.933, 3.584, 24.516], [6.682, 11.006, 24.607], [6.755, 7.345, 24.639], [2.922, 3.586, 24.517], [2.673, 11.009, 24.607], [2.741, 7.349, 24.639], [4.837, 5.455, 24.624], [5.109, 1.735, 24.578], [4.634, 9.22, 24.702], [0.822, 5.46, 24.624], [1.098, 1.738, 24.578], [0.625, 9.221, 24.7]]}}, {"contact_face": "(110)", "contact_strains_percent": [6.7, 6.7], "area_angstrom2": 68.2, "formula": "As45Co24Ga45Si48", "electron_barrier_eV": 0.51, "hole_barrier_eV": 0.72, "interface_energy_J_per_m2": 1.28, "k_mesh": [4, 4, 1], "largest_force_eV_per_angstrom": 0.118, "relaxation_settled": true, "thickest_mixed_layer_angstrom": 0.0, "contact_atoms": 72, "contact_atoms_over_3.6_angstrom_from_the_semiconductors": 54, "structure_from_the_learned_potential": {"lattice_angstrom": [[4.01, 5.671, 0.0], [-8.019, 5.671, 0.0], [-4.693, -0.954, 44.317]], "species": ["Si", "Si", "Co", "Si", "Co", "Si", "Si", "Si", "Co", "Si", "Co", "Si", "Co", "Si", "Si", "Co", "Si", "Si", "As", "As", "Ga", "Ga", "As", "Ga", "Ga", "As", "Ga", "As", "Ga", "As", "As", "As", "As", "Ga", "Ga", "Ga", "Ga", "Ga", "Ga", "As", "As", "As", "Ga", "As", "Ga", "As", "Ga", "As", "Ga", "As", "Ga", "As", "Ga", "As", "Ga", "As", "Ga", "As", "Ga", "As", "Ga", "As", "Ga", "As", "Ga", "As", "Ga", "As", "Ga", "As", "Ga", "As", "Ga", "As", "Ga", "As", "Ga", "As", "Ga", "As", "Ga", "As", "Ga", "As", "As", "As", "As", "Ga", "Ga", "Ga", "Ga", "Ga", "Ga", "As", "As", "As", "As", "Ga", "As", "As", "Ga", "Ga", "Ga", "As", "Ga", "Ga", "As", "As", "Si", "Co", "Si", "Si", "Si", "Co", "Si", "Co", "Si", "Co", "Si", "Si", "Si", "Co", "Si", "Co", "Si", "Si", "Co", "Co", "Co", "Si", "Si", "Si", "Si", "Si", "Si", "Co", "Co", "Co", "Si", "Si", "Si", "Si", "Si", "Si", "Co", "Co", "Co", "Si", "Si", "Si", "Si", "Si", "Si", "Co", "Co", "Co", "Si", "Si", "Si", "Si", "Si", "Si"], "cartesian_positions_angstrom": [[2.343, 3.863, -17.845], [-6.483, 4.994, -17.828], [-6.081, 7.276, -17.888], [1.134, 7.704, -17.839], [0.536, 5.372, -17.839], [-4.138, 5.82, -17.821], [-0.045, 3.069, -17.834], [-1.34, 6.818, -17.775], [-0.709, 9.136, -17.741], [2.134, 5.902, -16.354], [-4.078, 10.134, -16.346], [0.5, 1.119, -16.241], [-1.436, 2.48, -16.126], [-4.685, 7.856, -16.141], [-3.226, 4.025, -16.094], [-2.832, 6.317, -16.079], [-2.255, 8.64, -16.101], [-0.845, 4.789, -16.085], [-5.962, 7.074, -14.115], [-1.851, 7.294, -14.072], [-3.969, 5.573, -14.097], [-4.093, 10.949, -14.124], [2.144, 7.071, -14.027], [0.059, 5.72, -14.009], [-6.046, 8.484, -12.071], [-3.988, 4.258, -12.048], [-1.993, 2.845, -12.017], [0.002, 4.264, -12.045], [-2.021, 8.536, -11.969], [-4.021, 9.877, -11.968], [-6.015, 7.076, -10.056], [-1.979, 7.07, -10.016], [2.001, 7.091, -10.023], [-3.999, 5.677, -10.032], [0.022, 5.646, -10.013], [-4.018, 11.358, -10.0], [-6.014, 8.496, -8.028], [-1.998, 8.508, -8.014], [-2.007, 2.839, -8.011], [-4.008, 4.258, -8.03], [-4.01, 9.916, -8.023], [0.004, 4.243, -8.014], [-4.01, 5.671, -6.015], [-2.005, 7.088, -6.015], [0.0, 0.0, -6.015], [-6.015, 7.088, -6.015], [0.0, 5.671, -6.015], [-2.005, 1.418, -6.015], [-2.005, 8.506, -4.01], [-4.01, 4.253, -4.01], [2.005, 2.835, -4.01], [-4.01, 9.924, -4.01], [-2.005, 2.835, -4.01], [0.0, 4.253, -4.01], [-4.01, 5.671, -2.005], [-2.005, 7.088, -2.005], [0.0, 0.0, -2.005], [-6.015, 7.088, -2.005], [0.0, 5.671, -2.005], [-2.005, 1.418, -2.005], [-2.005, 8.506, 0.0], [-4.01, 4.253, 0.0], [2.005, 2.835, 0.0], [-4.01, 9.924, 0.0], [-2.005, 2.835, 0.0], [0.0, 4.253, 0.0], [-4.01, 5.671, 2.005], [-2.005, 7.088, 2.005], [0.0, 0.0, 2.005], [-6.015, 7.088, 2.005], [0.0, 5.671, 2.005], [-2.005, 1.418, 2.005], [-2.005, 8.506, 4.01], [-4.01, 4.253, 4.01], [2.005, 2.835, 4.01], [-4.01, 9.924, 4.01], [-2.005, 2.835, 4.01], [0.0, 4.253, 4.01], [-4.01, 5.671, 6.015], [-2.005, 7.088, 6.015], [0.0, 0.0, 6.015], [-6.015, 7.088, 6.015], [0.0, 5.671, 6.015], [-2.005, 1.418, 6.015], [-4.014, 4.243, 8.02], [-4.009, 9.914, 8.014], [-0.003, 4.256, 8.028], [-6.02, 8.51, 8.01], [-2.003, 2.835, 8.015], [-2.009, 8.495, 8.028], [-4.027, 5.685, 9.999], [-3.996, 11.316, 10.014], [0.001, 5.675, 10.03], [2.022, 7.068, 10.018], [-6.026, 7.091, 10.021], [-2.015, 7.074, 10.055], [-4.033, 4.207, 11.97], [-2.033, 2.865, 11.971], [-4.016, 9.937, 12.049], [0.01, 4.256, 12.049], [-6.012, 8.517, 12.014], [-2.046, 8.483, 12.069], [-3.957, 11.392, 14.013], [-5.887, 7.081, 14.026], [-4.107, 5.29, 14.122], [0.028, 5.576, 14.089], [-1.867, 1.613, 14.07], [-1.969, 7.066, 14.112], [3.151, 4.781, 16.088], [1.16, 6.306, 16.075], [-2.278, 2.964, 16.098], [0.765, 4.018, 16.093], [-0.693, 7.848, 16.14], [-5.464, 8.144, 16.132], [-3.533, 6.782, 16.247], [-4.1, 4.46, 16.341], [-5.909, 5.893, 16.354], [-0.731, 3.457, 17.727], [2.651, 6.811, 17.772], [-4.067, 8.733, 17.838], [-0.152, 5.81, 17.817], [-3.49, 11.035, 17.849], [1.111, 2.024, 17.839], [-2.089, 7.269, 17.887], [-2.497, 4.985, 17.828], [-1.68, 9.526, 17.851], [1.244, 6.312, 19.595], [-4.091, 4.428, 19.396], [-5.472, 8.208, 19.622], [-6.016, 5.9, 19.567], [0.651, 3.988, 19.562], [-0.597, 7.772, 19.577], [3.092, 4.853, 19.597], [-2.171, 2.955, 19.531], [-3.589, 6.762, 19.574], [-2.098, 7.268, 21.286], [-3.423, 11.03, 21.31], [-0.793, 3.485, 21.303], [2.698, 6.83, 21.311], [-2.687, 4.928, 21.254], [-3.951, 8.738, 21.298], [-0.24, 5.79, 21.306], [-1.493, 9.598, 21.257], [1.062, 2.016, 21.308], [-5.468, 8.209, 22.988], [1.238, 6.315, 23.039], [-4.085, 4.419, 23.017], [-0.614, 7.791, 23.012], [-5.963, 5.886, 23.012], [0.634, 3.982, 23.063], [-3.584, 6.743, 22.996], [3.09, 4.842, 23.021], [-2.174, 2.983, 23.068], [-0.742, 3.478, 24.933], [-2.128, 7.263, 24.695], [-3.431, 11.036, 24.714], [-4.027, 8.708, 24.746], [2.748, 6.828, 24.742], [-2.67, 4.953, 24.759], [1.182, 2.009, 24.781], [-0.251, 5.816, 24.75], [-1.581, 9.576, 24.723]]}, "structure_relaxed_in_r2scan": {"lattice_angstrom": [[4.01, 5.671, 0.0], [-8.019, 5.671, 0.0], [-4.699, -0.938, 44.366]], "species": ["Si", "Si", "Co", "Si", "Co", "Si", "Si", "Si", "Co", "Si", "Co", "Si", "Co", "Si", "Si", "Co", "Si", "Si", "As", "As", "Ga", "Ga", "As", "Ga", "Ga", "As", "Ga", "As", "Ga", "As", "As", "As", "As", "Ga", "Ga", "Ga", "Ga", "Ga", "Ga", "As", "As", "As", "Ga", "As", "Ga", "As", "Ga", "As", "Ga", "As", "Ga", "As", "Ga", "As", "Ga", "As", "Ga", "As", "Ga", "As", "Ga", "As", "Ga", "As", "Ga", "As", "Ga", "As", "Ga", "As", "Ga", "As", "Ga", "As", "Ga", "As", "Ga", "As", "Ga", "As", "Ga", "As", "Ga", "As", "As", "As", "As", "Ga", "Ga", "Ga", "Ga", "Ga", "Ga", "As", "As", "As", "As", "Ga", "As", "As", "Ga", "Ga", "Ga", "As", "Ga", "Ga", "As", "As", "Si", "Co", "Si", "Si", "Si", "Co", "Si", "Co", "Si", "Co", "Si", "Si", "Si", "Co", "Si", "Co", "Si", "Si", "Co", "Co", "Co", "Si", "Si", "Si", "Si", "Si", "Si", "Co", "Co", "Co", "Si", "Si", "Si", "Si", "Si", "Si", "Co", "Co", "Co", "Si", "Si", "Si", "Si", "Si", "Si", "Co", "Co", "Co", "Si", "Si", "Si", "Si", "Si", "Si"], "cartesian_positions_angstrom": [[2.38, 3.836, -17.871], [-6.5, 4.989, -17.83], [-6.07, 7.262, -17.874], [1.139, 7.667, -17.875], [0.545, 5.363, -17.868], [-4.128, 5.825, -17.835], [-0.031, 3.057, -17.83], [-1.373, 6.8, -17.795], [-0.701, 9.125, -17.723], [2.158, 5.889, -16.397], [-4.089, 10.134, -16.329], [0.5, 1.102, -16.234], [-1.449, 2.457, -16.122], [-4.669, 7.862, -16.14], [-3.2, 4.016, -16.131], [-2.822, 6.277, -16.07], [-2.277, 8.631, -16.108], [-0.835, 4.765, -16.099], [-5.939, 7.137, -14.142], [-1.87, 7.321, -14.045], [-3.943, 5.651, -14.055], [-4.181, 10.917, -14.128], [2.12, 7.077, -14.017], [0.026, 5.714, -14.032], [-6.056, 8.494, -12.068], [-3.987, 4.267, -12.027], [-1.992, 2.848, -12.008], [-0.007, 4.279, -12.026], [-2.023, 8.562, -11.952], [-4.032, 9.891, -11.943], [-6.021, 7.087, -10.045], [-1.981, 7.083, -10.008], [1.996, 7.099, -10.009], [-4.002, 5.689, -10.028], [0.015, 5.651, -10.009], [-4.025, 11.368, -9.994], [-6.014, 8.496, -8.03], [-2.0, 8.51, -8.014], [-2.009, 2.842, -8.011], [-4.008, 4.266, -8.023], [-4.011, 9.922, -8.015], [0.004, 4.247, -8.007], [-4.01, 5.671, -6.015], [-2.005, 7.088, -6.015], [0.0, 0.0, -6.015], [-6.015, 7.088, -6.015], [0.0, 5.671, -6.015], [-2.005, 1.418, -6.015], [-2.005, 8.506, -4.01], [-4.01, 4.253, -4.01], [2.005, 2.835, -4.01], [-4.01, 9.924, -4.01], [-2.005, 2.835, -4.01], [0.0, 4.253, -4.01], [-4.01, 5.671, -2.005], [-2.005, 7.088, -2.005], [0.0, 0.0, -2.005], [-6.015, 7.088, -2.005], [0.0, 5.671, -2.005], [-2.005, 1.418, -2.005], [-2.005, 8.506, 0.0], [-4.01, 4.253, 0.0], [2.005, 2.835, 0.0], [-4.01, 9.924, 0.0], [-2.005, 2.835, 0.0], [0.0, 4.253, 0.0], [-4.01, 5.671, 2.005], [-2.005, 7.088, 2.005], [0.0, 0.0, 2.005], [-6.015, 7.088, 2.005], [0.0, 5.671, 2.005], [-2.005, 1.418, 2.005], [-2.005, 8.506, 4.01], [-4.01, 4.253, 4.01], [2.005, 2.835, 4.01], [-4.01, 9.924, 4.01], [-2.005, 2.835, 4.01], [0.0, 4.253, 4.01], [-4.01, 5.671, 6.015], [-2.005, 7.088, 6.015], [0.0, 0.0, 6.015], [-6.015, 7.088, 6.015], [0.0, 5.671, 6.015], [-2.005, 1.418, 6.015], [-4.014, 4.249, 8.013], [-4.009, 9.915, 8.004], [-0.002, 4.263, 8.019], [-6.022, 8.511, 8.008], [-2.004, 2.839, 8.012], [-2.007, 8.495, 8.028], [-4.028, 5.693, 9.991], [-4.0, 11.319, 10.004], [0.003, 5.685, 10.022], [2.023, 7.078, 10.001], [-6.027, 7.093, 10.002], [-2.016, 7.084, 10.042], [-4.037, 4.216, 11.941], [-2.029, 2.886, 11.94], [-4.023, 9.945, 12.019], [0.018, 4.256, 12.015], [-6.005, 8.512, 11.997], [-2.052, 8.492, 12.062], [-3.993, 11.384, 14.019], [-5.909, 7.067, 14.002], [-4.185, 5.24, 14.126], [0.055, 5.648, 14.032], [-1.886, 1.641, 14.03], [-1.939, 7.13, 14.129], [3.158, 4.762, 16.085], [1.167, 6.265, 16.048], [-2.297, 2.95, 16.09], [0.798, 4.006, 16.112], [-0.682, 7.853, 16.13], [-5.473, 8.128, 16.105], [-3.532, 6.771, 16.226], [-4.108, 4.459, 16.33], [-5.882, 5.888, 16.388], [-0.711, 3.443, 17.695], [2.637, 6.803, 17.76], [-4.096, 8.713, 17.843], [-0.142, 5.816, 17.807], [-3.488, 11.033, 17.853], [1.157, 2.013, 17.88], [-2.09, 7.259, 17.864], [-2.502, 4.982, 17.815], [-1.673, 9.499, 17.849], [1.246, 6.311, 19.588], [-4.088, 4.425, 19.384], [-5.463, 8.216, 19.703], [-6.026, 5.889, 19.585], [0.633, 3.991, 19.559], [-0.617, 7.762, 19.566], [3.11, 4.864, 19.609], [-2.162, 2.947, 19.514], [-3.561, 6.75, 19.573], [-2.084, 7.263, 21.302], [-3.413, 11.037, 21.356], [-0.81, 3.482, 21.312], [2.661, 6.828, 21.325], [-2.704, 4.919, 21.252], [-3.899, 8.747, 21.318], [-0.222, 5.793, 21.309], [-1.445, 9.599, 21.262], [1.017, 2.014, 21.316], [-5.468, 8.204, 22.937], [1.233, 6.316, 23.059], [-4.073, 4.43, 23.05], [-0.633, 7.789, 23.037], [-5.943, 5.882, 23.033], [0.616, 3.984, 23.083], [-3.549, 6.75, 23.02], [3.082, 4.847, 23.037], [-2.167, 2.978, 23.095], [-0.725, 3.48, 24.942], [-2.129, 7.274, 24.745], [-3.436, 11.038, 24.719], [-4.071, 8.699, 24.775], [2.729, 6.831, 24.774], [-2.66, 4.96, 24.788], [1.215, 2.023, 24.804], [-0.222, 5.812, 24.792], [-1.586, 9.569, 24.752]]}}], "notes_on_the_results": {"notes": ["the search could add or remove atoms at the chemical potentials given, as if from a reservoir, and the interface energy includes what that gained; had the two crystals been their only source, with pure elements left over, the same cells would give 1.71 J/m², or less if those elements reacted in turn", "the calculated gap is 0.2 to 0.4 eV narrower than the measured one"]}, "run_times": ["structure search with the learned potential PET-MAD, 4 runs (104 to 212 atoms): 322 to 1,194 s each on 16 vCPUs (AMD EPYC).", "r²SCAN relaxation in our DFT code, 3 runs (104 to 203 atoms): 50 to 1,153 s each on 16 vCPUs (AMD EPYC).", "r²SCAN single point in our DFT code (203 atoms): 633 s on 60 vCPUs (AMD EPYC).", "r²SCAN single point in our DFT code (104 atoms): 72 s on 16 vCPUs (AMD EPYC).", "r²SCAN relaxation in our DFT code (212 atoms): 171 s on 60 vCPUs (AMD EPYC).", "r²SCAN single point in our DFT code, 2 runs (162 to 212 atoms): 251 to 706 s each on 60 vCPUs (AMD EPYC, Intel Xeon)."]}